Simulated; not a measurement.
{"formula": "HfGeS", "space_group": "P4/nmm", "property": "shifts of the vibrations at Γ with pressure", "method": {"name": "harmonic modes at Γ, from force constants by perturbation theory in r²SCAN, in cells with 2% less and more volume, with the shape and atoms relaxed", "program": "The DFT code, with our own scripts for the modes and their slopes", "known_error": "In our only test on a metal, Sb, the slope was nearly twice the measured one, while in 14 insulators without moments, half of 62 measured slopes, all under 10 cm⁻¹ per GPa, were met within 0.4."}, "notes": ["A Grüneisen parameter is −d ln ν/d ln V, and a slope is that times the frequency over the bulk modulus, both at zero pressure and 0 K.", "In our tests, two codes' Grüneisen parameters differed by up to 0.15 for lines above 170 cm⁻¹, and mostly by up to 0.4 for those from 90 to 150, and none under 90 was compared. For a line near 90 cm⁻¹ that pressure softens fast, they were −5.9 and −4.4.", "In our tests on 20 non-magnetic metals in r²SCAN, 1.5 times the k-points along each axis changed the highest line's Grüneisen parameter by 3% or less in 18, and by 10 and 14% in the other two.", "The k-points can move a metal's low modes far: in our tests a denser mesh raised one by half in one metal, and made a large imaginary one real in another.", "The values leave out spin–orbit coupling."], "caution": "Some of these results are doubtful; see the notes after them.", "values": {"highest_mode_slope_cm-1_per_GPa": 2.9, "highest_mode_gruneisen_parameter": 1.27, "least_gruneisen_parameter_of_modes_from_50_cm-1": 0.9, "modes": [{"frequency_cm-1": 89, "symmetry": "Eg", "allowed_in": "Raman", "gruneisen_parameter": 1.7, "slope_cm-1_per_GPa": 1.1, "kinetic_energy_and_motion": "Hf 94%"}, {"frequency_cm-1": 127, "symmetry": "Eu", "allowed_in": "infrared", "gruneisen_parameter": 1.4, "slope_cm-1_per_GPa": 1.3, "kinetic_energy_and_motion": "Ge 74%, Hf 20%"}, {"frequency_cm-1": 150, "symmetry": "A1g", "allowed_in": "Raman", "gruneisen_parameter": 2.2, "slope_cm-1_per_GPa": 2.5, "kinetic_energy_and_motion": "Hf 99%"}, {"frequency_cm-1": 185, "symmetry": "B1g", "allowed_in": "Raman", "gruneisen_parameter": 0.9, "slope_cm-1_per_GPa": 1.2, "kinetic_energy_and_motion": "Ge 100%"}, {"frequency_cm-1": 214, "symmetry": "Eu", "allowed_in": "infrared", "gruneisen_parameter": 2.83, "slope_cm-1_per_GPa": 4.6, "kinetic_energy_and_motion": "S 83%, Hf 17%; stretches Hf–S"}, {"frequency_cm-1": 218, "symmetry": "Eg", "allowed_in": "Raman", "gruneisen_parameter": 2.22, "slope_cm-1_per_GPa": 3.6, "kinetic_energy_and_motion": "Ge 96%; stretches Ge–Ge"}, {"frequency_cm-1": 221, "symmetry": "A2u", "allowed_in": "infrared", "gruneisen_parameter": 1.49, "slope_cm-1_per_GPa": 2.5, "kinetic_energy_and_motion": "Ge 71%, Hf 29%"}, {"frequency_cm-1": 270, "symmetry": "A2u", "allowed_in": "infrared", "gruneisen_parameter": 1.7, "slope_cm-1_per_GPa": 3.5, "kinetic_energy_and_motion": "S 89%; stretches Hf–S"}, {"frequency_cm-1": 291, "symmetry": "Eg", "allowed_in": "Raman", "gruneisen_parameter": 1.88, "slope_cm-1_per_GPa": 4.1, "kinetic_energy_and_motion": "S 95%; stretches Hf–S"}, {"frequency_cm-1": 306, "symmetry": "A1g", "allowed_in": "Raman", "gruneisen_parameter": 1.27, "slope_cm-1_per_GPa": 2.9, "kinetic_energy_and_motion": "S 99%; stretches Hf–S"}], "bulk_modulus_GPa": 133, "percent_change_of_axes_for_1_percent_of_volume": {"a": 0.33, "c": 0.33}}, "structure": {"origin_choice": 2, "cell": {"a": 3.617, "c": 7.965}, "sites": [["Hf", "2c", 0.25, 0.25, 0.2731], ["Ge", "2a", 0.75, 0.25, 0], ["S", "2c", 0.25, 0.25, 0.6201]], "relaxed_in": "r²SCAN", "starting_structure": "a measured one from the Crystallography Open Database"}, "ground_state": {"method": "r²SCAN", "program": "dft", "energy_above_hull_meV_per_atom": 0, "magnetic_order": "none"}, "notes_on_the_results": {"notes": ["If it's really a metal, free electrons largely hide the infrared lines.", "A separate calculation of its harmonic spectrum, by frozen waves, found no imaginary mode at its own wavevectors."]}, "run_times": {"this_property": ["r²SCAN relaxation in a fixed cell, 5 runs (6 atoms, 800 k-points): from 4 s (2 steps) to 10 s (4 steps) on 16 vCPUs (AMD EPYC), summing to 38 s.", "r²SCAN DFPT Γ-point phonons with their ground state, 3 runs (6 atoms, 800 k-points): 3.0 to 3.3 min each on 16 vCPUs (AMD EPYC), summing to 9.5 min.", "Together these used 2.7 vCPU-hours."]}}